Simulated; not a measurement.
{"formula": "K2CuGa3Se6", "space_group": "C2/c", "property": "relaxed structure and ground state", "method": {"name": "PBE+D3", "program": "dft", "in_general": "The crystal is relaxed with density functional theory in a plane-wave PAW code, using PBE+D3, with spin. That is PBE, a GGA functional, with the D3(BJ) correction for dispersion forces. DFT starts from a learned potential's guess (PET-MAD or PET-OMat) where that lies near the starting structure, and from the starting structure too where the guess goes far. A few collinear magnetic orders are tried wherever a moment survives, and the relaxation keeps the starting symmetry unless such an order lowers it. All this is at 0 K, for perfectly ordered crystals, without zero-point energy, spin–orbit coupling or a Hubbard U."}, "values": {"volume_Å3_per_atom": 25.93, "density_g_per_cm3": 4.4, "formation_energy_eV_per_atom": -0.795, "band_gap_eV": 1.25, "least_direct_gap_eV": 1.25, "magnetic_order": "none"}, "structure": {"cell": {"a": 10.996, "b": 11.016, "c": 20.739, "beta": 97.69}, "sites": [["K", "8f", 0.084, 0.1903, 0.0801], ["K", "8f", 0.1694, 0.4348, 0.4197], ["Cu", "8f", 0.2505, 0.3129, 0.2501], ["Ga", "4e", 0, 0.0582, 0.25], ["Ga", "4e", 0, 0.5673, 0.25], ["Ga", "8f", 0.0337, 0.1874, 0.8814], ["Ga", "8f", 0.2172, 0.4369, 0.6193], ["Se", "8f", 0.0883, 0.298, 0.548], ["Se", "8f", 0.0997, 0.4317, 0.1808], ["Se", "8f", 0.1155, 0.0561, 0.6797], ["Se", "8f", 0.1343, 0.1942, 0.3191], ["Se", "8f", 0.1516, 0.3188, 0.8201], ["Se", "8f", 0.191, 0.0763, 0.9522]], "relaxed_in": "PBE+D3", "starting_structure": "a measured one from the Crystallography Open Database", "before_relaxation": {"space_group": "C2/c", "cell": {"a": 11.031, "b": 11.05, "c": 20.808, "beta": 97.71}, "sites": [["K", "8f", 0.0847, 0.1906, 0.0797], ["K", "8f", 0.1667, 0.4371, 0.4196], ["Cu", "8f", 0.2499, 0.3129, 0.2504], ["Ga", "4e", 0, 0.0569, 0.25], ["Ga", "4e", 0, 0.5678, 0.25], ["Ga", "8f", 0.0323, 0.1871, 0.8809], ["Ga", "8f", 0.2174, 0.4381, 0.6202], ["Se", "8f", 0.0854, 0.302, 0.5499], ["Se", "8f", 0.101, 0.4343, 0.1808], ["Se", "8f", 0.1129, 0.0582, 0.6795], ["Se", "8f", 0.1355, 0.1903, 0.3184], ["Se", "8f", 0.1479, 0.3168, 0.8204], ["Se", "8f", 0.1862, 0.0725, 0.9505]]}}, "measured": ["Measured at an unlisted temperature: a = 11.031 Å, b = 11.050 Å, c = 20.808 Å and β = 97.71° (Ma et al., Inorganic Chemistry, 2003; COD 4313156). The relaxed volume is 0.9% smaller. In the measured cell, the relaxed fractional coordinates put every atom within 0.08 Å of its measured place."], "notes_on_the_results": {"notes": ["Relaxed K₂CuGa₃Se₆: space group C2/c, 48 atoms in the primitive cell, 25.93 Å³ per atom, 4.40 g/cm³", "Neighbours: K1 and K2 have 7 Se at 3.27 to 3.69 Å [1 more Se at 4.20 Å]. Cu has 4 Se (2 at 2.41 and 2 at 2.43 Å) [CuSe₄ tetrahedron, angles 106 to 116°]. Ga1, Ga2, Ga3 and Ga4 have 4 Se at 2.41 to 2.44 Å [GaSe₄ tetrahedron, angles 103 to 117°]. Se1 and Se6 have 2 Ga at 2.44 Å (106° apart) and 3 K (2 at 3.27 to 3.29 and 1 at 3.69 Å). Se2, Se3, Se4 and Se5 have 2 Ga at 2.41 to 2.43 Å, 1 Cu at 2.41 to 2.43 Å and 2 K at 3.34 to 3.40 Å. The shortest Ga–Ga distance is 3.82 Å, Cu–Ga 3.85 Å, K–K 3.88 Å and K–Cu 3.98 Å.", "Formation energy: −0.795 eV per atom, from bcc K (space group Im-3m), fcc Cu (space group Fm-3m), α-Ga (space group Cmce) and trigonal Se (space group P3_121).", "Magnetism: no moments survive from a start with parallel spins.", "Band gap (PBE+D3): 1.25 eV, direct, at Γ."]}, "run_times": {"this_calculation": ["The learned potential PET-MAD, first guess at the structure, which DFT may not use (48 atoms): 14 s on 4 vCPUs (AMD EPYC).", "PBE+D3 single point, 2 runs (48 atoms): 15 s (9 k-points, spin-polarised) and 40 s (36 k-points) on 16 vCPUs (AMD EPYC).", "PBE+D3 relaxation (48 atoms, 9 k-points, 5 steps): 20 s on 16 vCPUs (AMD EPYC).", "PBE+D3 single point with band energies, 4 runs (48 atoms, 9 k-points): from 12 s (bands at 5 k-points) to 49 s (bands at 32 k-points) on 16 vCPUs (AMD EPYC), summing to 1.8 min.", "s-dftd3, D3 dispersion energies at several volumes (48 atoms): 1 s on 4 vCPUs (AMD EPYC).", "Together these used 50 vCPU-minutes."]}}